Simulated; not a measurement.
{"formula": "NaTl2AlF6", "space_group": "R-3m", "property": "spin–orbit splittings at the band edges", "method": {"name": "r²SCAN with spin–orbit coupling", "program": "dft", "known_error": "In our tests on 11 semiconductors with no atom heavier than tellurium, r²SCAN's split-off energies were typically 5% under the measured ones (in Carrier and Wei, arXiv:cond-mat/0403409), while its gaps are usually too narrow, and its spin splittings have had only one test against measurement (Sakano et al., arXiv:1205.3005)."}, "notes": ["The bands, and so the gap, were made self-consistent with spin–orbit coupling, with no atom moved.", "The crystal has an inversion, which with time reversal keeps every level twofold, so no band's spins are split.", "Coordinates of k are in the reciprocal axes of the conventional cell.", "The remaining notes are on the crystal's structure and ground state.", "Without spin–orbit coupling, the gap in r²SCAN of a halide of Tl or Pb is typically about 10% too narrow.", "With spin–orbit coupling a gap in r²SCAN is usually too narrow, so it needn't be nearer the real one than the gap without."], "values": {"r²SCAN_gap_without_the_coupling_eV": 5.21, "r²SCAN_gap_with_the_coupling_eV": 4.91, "valence_top_at": "zone-boundary point k = (0, 0.5, 1)", "conduction_bottom_at": "zone-boundary point k = (0.5, 0, 0.5)", "valence_spin_splitting_meV": 0, "valence_spin_splitting_coefficient_α_eV_Å": 0, "conduction_spin_splitting_meV": 0, "conduction_spin_splitting_coefficient_α_eV_Å": 0}, "structure": {"cell": {"a": 5.933, "c": 29.359}, "sites": [["Na", "6c", 0, 0, 0.0975], ["Tl", "6c", 0, 0, 0.2193], ["Tl", "6c", 0, 0, 0.3713], ["Al", "3a", 0, 0, 0], ["Al", "3b", 0, 0, 0.5], ["F", "18h", 0.1446, 0.8554, 0.5355], ["F", "18h", 0.1432, 0.8568, 0.9636]], "relaxed_in": "r²SCAN", "starting_structure": "a calculated one from the Open Quantum Materials Database"}, "ground_state": {"method": "r²SCAN", "program": "dft", "energy_above_hull_meV_per_atom": 20, "magnetic_order": "none"}, "notes_on_the_results": {"notes": ["Without the coupling, neither edge is a threefold level that lies clear of the other bands, so no split-off energy is given.", "The remaining notes are on the crystal's structure and ground state.", "The crystal lies 20 meV per atom above another structure of this formula, one from Alexandria in space group Fm-3m."]}, "run_times": {"this_property": ["r²SCAN+SOC single point with band energies (20 atoms, 32 k-points, with a search for the band edges over many further k-points): 11 s on 16 vCPUs (Intel Xeon)."]}}